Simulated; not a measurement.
{"what": "The passage of one Li atom through monolayer 1H-MoS₂ with a 21.8° tilt boundary of pentagons and heptagons, with Mo–Mo bonds.", "series": ["Metals through monolayer 1H-MoS₂ with a 21.8° tilt boundary of pentagons and heptagons, with Mo–Mo bonds (the metal changes)", "Li through openings in monolayer 1H-MoS₂ (the opening changes)"], "method": "Plane-wave PAW DFT in our DFT code, with a smooth cutoff about 450 eV, Gaussian smearing of 0.01 eV, a dipole correction and a search for lower electronic states at each minimum and top. Structures, and every value that names no other method, are from r²SCAN+rVV10 on Γ alone, at its own lattice constant. The values of HSE06+rVV10, rev-vdW-DF2, RPBE are single points at those structures, and not their own minima or saddles. HSE06's rVV10 has our DFT code's own fitted damping. RPBE has no dispersion. Each value under energies includes the change that r²SCAN+rVV10 gave on a Γ-centred 3×3 k-mesh. The periodic cell is neutral, with one guest, and the sheet free-standing, with no substrate, metal film or field. Energies are static, with no zero-point or thermal terms, and with collinear spin and no spin–orbit coupling.", "search": "The learned potential PET-MAD-S 1.6 proposed the structures: it dropped the atom on up to ten spots of each face (or of one, where they're alike) and put it at 16 random places in the sheet, all within 2.6 Å of the defect's middle, and relaxed 5 ways through, of which 1 had its minima relaxed in DFT. The minima and tops given here were then relaxed in r²SCAN+rVV10, with every atom free and the cell fixed, the tops by a climbing elastic band. The atom was also dropped into the widest channel in r²SCAN+rVV10 itself. The path is the lowest over all those hops, which may be joined through copies by symmetry. Hops that looked far lower than the highest weren't climbed. No path was tried on which the atom stays behind in place of one of the sheet's, so a lower route may exist. The landings and the path were chosen on the coarser k-mesh. In choosing the deepest minimum, one more within 0.15 eV of the lowest was also compared on the finer one.", "lab_check": "The barriers are unchecked, as we found no measured one for a metal's passage through a known opening. Against related measurements, mostly on supported sheets or bulk crystals, r²SCAN+rVV10 missed two of our marks. Taking a top under the free atom's energy plus 0.3 eV as passable, it gave 4 of 5 reported outcomes (3 of them inferred with DFT's help), but not the only one that was blocked, Au at bilayer silica. For K on graphene it gave a binding 46% (0.46 eV) stronger, and a height just over 7% lower, than those on graphite, against marks of 25% and 7%. It met our marks on 6 bond lengths in graphene's holes (1.2% off on average; 4 are EXAFS fits of N-doped carbon powders) and on adatoms' sites and magnetism (5 of 6 right, but not Co's site).", "known_errors": "The search can miss a lower path or minimum. A second one, with other random starts and twice the effort, moved 5 of 58 random cases' barriers by over 0.1 eV: one down by 0.4 eV (53%), and four up by 8 to 14%. Another learned potential led DFT to a barrier over 0.1 eV lower in 2 of 27 (by 4 to 5%), and to such a deeper minimum in 1 of 28 (by 7% of its binding). Cells about twice as large moved 10 barriers by 0.05 eV on average (1.5% of their mean, but 45% of the smallest), and their binding energies by up to 7%, though the cases that depend most on the k-mesh weren't among them. In 4 cases VASP, on the same structures, differed by up to 0.02 eV in the barrier (at most 8%) and up to 0.13 eV in the binding energy (29% of that one).", "definitions": "A minimum counts if the guest has pulled none of the sheet's atoms from its place and lies within 3.4 Å of the defect's axis, or else only where no other was found. A landing is the lowest such one that an atom dropped from that side relaxed into, which can lie within the sheet, or at which the proposed paths stopped at over 2.1 Å from the middle on that side, if the way from there has the same top. A barrier is the path's top over that landing, so it leaves out the energy to get away again afterwards. The binding energy is the free atom's and the empty sheet's, less that of the deepest minimum that counts, which needn't lie on the path. A height is over the sheet's middle plane, as that lies about the atom. The solid metal is bcc Li.", "empty_sheet": {"cell": "Mo40S80", "unstrained_lattice_constant_A": 3.172, "faces_are_alike": true, "widest_straight_channel_radius_to_the_nuclei_A": 2.07, "cell_moment_muB": {"r²SCAN+rVV10": 0.0, "HSE06+rVV10": 0.0, "rev-vdW-DF2": 0.0, "RPBE": 0.0}, "highest_filled_and_lowest_empty_level_from_the_upper_vacuum_eV": {"r²SCAN+rVV10": [-5.43, -5.31], "HSE06+rVV10": [-5.77, -5.17]}, "about": "The cell holds two opposed boundaries, 10.5 Å apart, and its sides were relaxed before the guest came. The second has the other element's like bonds, and the levels can be its."}, "free_atom_moment_muB": {"r²SCAN+rVV10": 1.0, "HSE06+rVV10": 1.0, "rev-vdW-DF2": 1.0, "RPBE": 1.0}, "energies": {"barrier_from_above_eV": {"r²SCAN+rVV10": 2.1, "HSE06+rVV10": 2.05, "rev-vdW-DF2": 1.89, "RPBE": 1.94}, "binding_energy_eV": {"r²SCAN+rVV10": 3.31, "HSE06+rVV10": 3.44, "rev-vdW-DF2": 3.1, "RPBE": 2.85}, "top_over_the_free_atom_eV": {"r²SCAN+rVV10": -1.21, "HSE06+rVV10": -1.38, "rev-vdW-DF2": -1.21, "RPBE": -0.91}, "deepest_minimum_over_the_solid_metal_eV": {"r²SCAN+rVV10": -1.69}, "top_over_the_solid_metal_eV": {"r²SCAN+rVV10": 0.41}, "deepest_minimum_over_an_adatom_on_the_perfect_sheet_eV": {"r²SCAN+rVV10": -1.4, "HSE06+rVV10": -1.51, "rev-vdW-DF2": -1.38, "RPBE": -1.44}, "top_over_an_adatom_on_the_perfect_sheet_eV": {"r²SCAN+rVV10": 0.69, "HSE06+rVV10": 0.55, "rev-vdW-DF2": 0.51, "RPBE": 0.5}}, "agreement": {"barrier_from_above": "The 4 functionals span 0.21 eV (10% of r²SCAN+rVV10's value), and agree on the sign.", "binding_energy": "The 4 functionals span 0.59 eV (18% of r²SCAN+rVV10's value), and agree on the sign.", "top_over_the_free_atom": "The 4 functionals span 0.47 eV (39% of r²SCAN+rVV10's value), and agree on the sign."}, "rates": {"about": "log₁₀ of the passages a second of an atom at the upper landing, by Arrhenius's law with an assumed, and not calculated, attempt frequency of 10¹³ per second. It leaves out getting away on the far side, and the atom's leaving by easier ways.", "at_100_C": {"r²SCAN+rVV10": -15.4, "HSE06+rVV10": -14.7, "rev-vdW-DF2": -12.5, "RPBE": -13.2, "spread_in_decades": 2.8}, "at_400_C": {"r²SCAN+rVV10": -2.7, "HSE06+rVV10": -2.3, "rev-vdW-DF2": -1.2, "RPBE": -1.5, "spread_in_decades": 1.6}}, "landing_from_above": {"height_A": 2.34, "nearest_neighbours_A": {"S": [2.44, 2.47, 2.47], "Mo": [2.99, 2.99]}, "guest_hirshfeld_moment_muB": 0.0, "guest_bader_charge_e": 0.9, "largest_move_of_a_sheet_atom_A": 0.08, "cell_moment_muB": {"r²SCAN+rVV10": 1.0, "HSE06+rVV10": 1.0, "rev-vdW-DF2": 1.0, "RPBE": 1.0}, "highest_filled_and_lowest_empty_level_from_the_upper_vacuum_eV": {"r²SCAN+rVV10": [-5.27, -5.12], "HSE06+rVV10": [-5.6, -4.99]}}, "top_of_the_path": {"height_A": 0.0, "nearest_neighbours_A": {"S": [2.23, 2.23], "Mo": [2.33, 2.33, 2.4, 2.4]}, "guest_hirshfeld_moment_muB": 0.02, "guest_bader_charge_e": 0.8, "largest_move_of_a_sheet_atom_A": 0.23, "cell_moment_muB": {"r²SCAN+rVV10": 1.0, "HSE06+rVV10": 1.0, "rev-vdW-DF2": 1.0, "RPBE": 1.0}, "highest_filled_and_lowest_empty_level_from_the_upper_vacuum_eV": {"r²SCAN+rVV10": [-5.48, -5.39], "HSE06+rVV10": [-5.79, -5.35]}, "energy_of_bending_the_sheet_alone_eV": 0.51}, "path": {"about": "From above to below, in r²SCAN+rVV10, without the finer mesh. Energies count from the landing from above, and the images' include the smearing's entropy.", "steps": [{"minimum_eV": 0.0, "height_A": 2.34, "nearest_neighbours_A": {"S": [2.44, 2.47, 2.47], "Mo": [2.99, 2.99]}}, {"hop": "climbed", "top_eV": 2.07, "images_height_A": [2.34, 1.71, 0.79, 0.0, -0.63, -1.22, -1.99, -2.36], "images_eV": [0.0, 0.33, 1.65, 2.07, 1.8, 0.97, 0.13, 0.01], "images_cell_moment_muB": [1.0, 1.0, 1.0, 1.0, 1.0, 1.0, 3.0, 3.0]}, {"minimum_eV": 0.0, "height_A": -2.34, "nearest_neighbours_A": {"S": [2.44, 2.47, 2.47], "Mo": [2.99, 2.99]}}], "crosses_this_far_from_the_axis_A": 0.1}, "structures": {"about": "Cartesian positions in Å, from r²SCAN+rVV10, of the guest and of 24 of the sheet's atoms about its way.", "cell": [[16.932, 0.0, 0.0], [0.0, 20.971, 0.0], [0.0, 0.0, 17.0]], "empty": ["Mo 1.95 1.17 0.00", "S 0.56 2.29 1.57", "S 0.56 2.29 -1.57", "S -2.35 -3.32 1.53", "S -2.35 -3.32 -1.53", "S -4.81 -1.44 -1.61", "Mo -1.20 -1.83 0.00", "S -4.81 1.44 -1.61", "Mo -1.20 1.83 0.00", "S -2.35 3.32 1.53", "S -2.35 3.32 -1.53", "Mo -3.78 0.00 0.00", "S -1.87 0.00 1.51", "S -1.87 0.00 -1.51", "Mo 1.17 4.10 0.00", "S 3.65 1.44 1.61", "S 3.65 1.44 -1.61", "Mo 1.17 -4.10 0.00", "Mo 1.95 -1.17 0.00", "S 0.56 -2.29 1.58", "S 0.56 -2.29 -1.57", "S 3.65 -1.44 1.61", "S 3.65 -1.44 -1.61", "Mo 4.69 0.00 0.00"], "landing_from_above": ["Li 0.46 0.00 2.36", "Mo 1.90 1.18 0.02", "S 0.55 2.35 1.61", "S 0.56 2.33 -1.56", "S -2.37 -3.37 1.55", "S -2.36 -3.36 -1.54", "S -4.79 -1.44 -1.60", "Mo -1.20 -1.91 0.01", "S -4.79 1.44 -1.60", "Mo -1.20 1.91 0.01", "S -2.37 3.37 1.55", "S -2.36 3.36 -1.54", "Mo -3.76 0.00 0.01", "S -1.82 0.00 1.51", "S -1.80 0.00 -1.46", "Mo 1.17 4.12 0.01", "S 3.64 1.46 1.61", "S 3.62 1.44 -1.59", "Mo 1.17 -4.12 0.01", "Mo 1.90 -1.19 0.02", "S 0.55 -2.35 1.61", "S 0.56 -2.33 -1.56", "S 3.64 -1.45 1.61", "S 3.62 -1.44 -1.59", "Mo 4.67 0.00 0.01"], "top_of_the_path": ["Li -0.14 0.00 0.00", "Mo 1.93 1.22 0.00", "S 0.55 2.38 1.57", "S 0.55 2.38 -1.57", "S -2.39 -3.44 1.57", "S -2.39 -3.44 -1.57", "S -4.78 -1.45 -1.61", "Mo -1.24 -2.05 0.00", "S -4.78 1.45 -1.61", "Mo -1.24 2.05 0.00", "S -2.39 3.44 1.57", "S -2.39 3.44 -1.57", "Mo -3.75 0.00 0.00", "S -1.81 0.00 1.48", "S -1.81 0.00 -1.48", "Mo 1.17 4.14 0.00", "S 3.65 1.45 1.61", "S 3.65 1.45 -1.61", "Mo 1.17 -4.14 0.00", "Mo 1.93 -1.22 0.00", "S 0.55 -2.38 1.57", "S 0.55 -2.38 -1.57", "S 3.65 -1.45 1.61", "S 3.65 -1.45 -1.61", "Mo 4.69 0.00 0.00"]}, "run_times": ["relaxation with r²SCAN+rVV10 in our DFT code (3 atoms): 6 s on 8 vCPUs (AMD EPYC).", "starting structures, relaxed by the learned potential PET-MAD-S 1.6 (120 atoms): 82 s on 4 vCPUs (AMD EPYC).", "relaxation with r²SCAN+rVV10 in our DFT code (120 atoms): 46 s on 16 vCPUs (AMD EPYC).", "r²SCAN+rVV10 relaxations in our DFT code, with searches for lower electronic states, 6 runs (120 to 121 atoms): 256 to 1,155 s each on 16 vCPUs (AMD EPYC).", "a search for resting places and paths, by the learned potential PET-MAD-S 1.6 (121 atoms): 842 s on 8 vCPUs (AMD EPYC).", "r²SCAN+rVV10 climbing elastic band in our DFT code, with a search for lower electronic states at its top (121 atoms): 4,347 s on 16 vCPUs (AMD EPYC).", "single points in our DFT code, with searches for lower electronic states, by r²SCAN+rVV10, rev-vdW-DF2, RPBE, 5 runs (1 to 121 atoms): 48 to 3,848 s each on 16 vCPUs (AMD EPYC, Intel Xeon Platinum 8488C).", "HSE06+rVV10 single point in our DFT code, started from r²SCAN+rVV10's, with searches for lower electronic states, 4 runs (1 to 121 atoms): 12 to 166 s each on one H200.", "single points in our DFT code, with searches for lower electronic states, by r²SCAN+rVV10 (120 atoms): 840 s on 16 vCPUs (AMD EPYC).", "r²SCAN+rVV10 relaxation of the solid metal in our DFT code (1 atoms): 15 s on 8 vCPUs (AMD EPYC)."]}